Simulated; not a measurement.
{"material": "amorphous SiO₂/largely crystalline HfO₂ with an oxide layer of 75% Sr and 25% Eu", "family": "dipole layers between amorphous silica and largely crystalline hafnia", "design": {"dopant": "Eu", "codopant": "Sr", "share": 75}, "added_cations_1e14_per_cm2": {"Eu": 1.81, "Sr": 5.44}, "method": "Learned potentials made this structure. NEP89 quenched the two films, and PET-MAD relaxed them, and then, with every mass set to 25 u, melted the middle of the stack at 5000 K, held it at 3200 K for 4.5 ps, cooled it to 1400 K in 9 ps and then to 100 K, and relaxed it. r²SCAN in VASP at 420 eV (PAW, Γ point, dipole correction) then relaxed it for up to 12 steps, towards 0.12 eV/Å. Atoms tagged 0 stayed where the potentials put them, and those tagged 2 moved as one body. A threshold shift is the vacuum step of a blank, which is the same stack with a layer of HfO₂, less this stack's. The learned potential is poor for open 4f shells, so it melted Y in place of Eu, and only the DFT relaxation tells the two apart. There Eu is trivalent, with its 4f electrons held in the core, so their levels are left out of the gap. Our DFT code has no PAW file of Eu, Gd or Yb with 4f in the core, so VASP calculated these cells. The undoped ones are our DFT code's.", "check_against_measurements": "This method missed its check: for six elements, differences between mean shifts were 0.32 V off, where 0.25 was allowed and predicting no change gives 0.44. That supports a large change's direction, and not its size. The other quantities are unchecked. No measured shift was compared for Eu. Measured with Sr alone, in other stacks: the most negative of five caps of unknown dose (Kirsch et al., Applied Physics Letters, 2008), whose shifts were 0.25 to 0.6 V in size (Sivasubramani et al., VLSI Symposium 2007).", "limits": "There is no silicon channel, gate metal or fixed charge, and the layer was put at the interface by hand. The potentials have no explicit long-range electrostatics. PET-MAD's energies favour large dipoles more than r²SCAN's do, so it probably exaggerates differences between layers. The slab's free faces can set its gap. The melt's height is fixed by an assumed volume for each oxide, which the added thickness mostly repeats.", "note": "This is one small glass. Its step scatters from glass to glass by 0.6 to 1.2 V, depending on the layer, so only the mean of many is a prediction. A state's shares are of its weight inside VASP's PAW spheres, and another division would give other shares.", "zero_of_the_shifts": "The blank only adds HfO₂ to HfO₂, which should shift nothing, yet its vacuum step lies 0.26 ± 0.05 V from that of the stack with no layer, for an unknown cause. So the zero of these shifts is unsure by about that much, and those from the blank were mostly more negative than the measured ones.", "threshold_shift_of_all_cells_V": {"mean": -1.008, "standard_error": 0.083, "cells": 128, "mean_from_the_stack_with_no_layer": -0.743}, "r2SCAN": {"vacuum_step_hafnia_less_silica_eV": 1.012, "slab_gap_eV": 2.919, "highest_filled_state_shares": {"O": 0.89, "Si": 0.0, "Hf": 0.11, "Eu": 0.0, "Sr": 0.0}, "lowest_empty_state_shares": {"O": 0.55, "Si": 0.2, "Hf": 0.03, "Eu": 0.09, "Sr": 0.13}, "threshold_shift_V": -2.103, "largest_force_left_eV_per_angstrom": 0.377, "dopants": {"Eu": {"effective_coordination_number": 4.74, "oxygen_bond_angstrom": 2.269, "share_of_its_oxygens_on_Si": 0.11, "share_of_its_oxygens_on_Hf": 0.78}, "Sr": {"effective_coordination_number": 5.26, "oxygen_bond_angstrom": 2.537, "share_of_its_oxygens_on_Si": 0.5, "share_of_its_oxygens_on_Hf": 0.54}}, "Si_O_Si_bridges": 44, "oxygens_on_one_Si": 8, "O_O_bonds": 0}, "structure_from_the_learned_potentials": {"cell_angstrom": [10.5, 10.5, 29.0], "elements": "O O O Si O O Si Si O O O O O O Si O O Si Si O O O Si O O Si Si Si Si O O O Si Si O O O O O O O O O Si O Si O O O O O O Si Si Si O Si O Si O Si O O Si O Si Si O O O O O O O Hf Hf O O O Hf O O O Hf O Hf Hf O O O O Hf O Hf O O Hf O Hf O Hf O O Hf O Hf O O O O O O Hf O O O O Hf Hf Hf O O O O O Hf O Hf O O O Hf Hf Hf O O Hf O Hf O O O O O Eu O O Sr O Sr Eu Sr Sr O O O O Sr O O Sr", "tags": "01010100010011000111100111110000001010000111001100110011100000001111001121211112211112222111111121111222212212222111221122211112121121122122112111111111111111111", "positions_angstrom": [[1.491, 1.993, 8.623], [2.512, 3.798, 10.238], [9.067, 2.102, 5.117], [4.662, 8.868, 11.661], [9.126, 8.83, 7.274], [4.804, 4.463, 11.35], [10.117, 4.784, 7.998], [3.852, 3.66, 6.286], [1.049, 8.034, 7.341], [4.496, 8.411, 10.116], [8.272, 7.332, 5.274], [5.706, 0.946, 7.844], [7.208, 2.196, 9.57], [0.31, 10.135, 8.84], [5.2, 6.271, 6.9], [8.322, 10.027, 5.079], [3.523, 3.583, 7.846], [0.597, 1.029, 9.564], [3.341, 3.888, 11.652], [2.584, 4.671, 12.778], [8.584, 8.335, 11.629], [2.605, 4.09, 5.373], [10.39, 8.672, 8.277], [1.5, 0.774, 10.925], [8.491, 5.804, 12.431], [8.609, 2.946, 10.13], [7.701, 9.697, 11.315], [8.232, 4.273, 12.935], [1.323, 4.971, 5.748], [8.034, 4.657, 5.471], [4.728, 7.453, 5.894], [4.507, 6.543, 8.348], [7.152, 0.854, 8.595], [3.943, 8.838, 6.19], [2.222, 7.172, 9.67], [4.949, 4.838, 6.196], [0.253, 5.216, 9.516], [9.481, 3.463, 7.294], [6.614, 1.457, 5.398], [8.233, 0.871, 7.376], [0.058, 4.29, 5.008], [7.481, 10.13, 9.68], [3.439, 2.266, 12.188], [3.575, 7.769, 8.979], [1.112, 4.947, 7.376], [1.286, 8.006, 5.729], [9.768, 1.849, 9.898], [3.736, 1.574, 9.729], [4.82, 10.1, 5.764], [6.773, 6.34, 7.161], [6.699, 3.954, 13.349], [10.13, 7.721, 9.499], [9.26, 3.594, 5.677], [5.319, 1.043, 6.254], [2.818, 2.77, 9.047], [4.139, 7.808, 12.693], [3.095, 1.058, 11.155], [9.29, 6.03, 7.359], [9.034, 8.709, 5.65], [0.013, 8.662, 5.0], [8.076, 6.075, 6.278], [2.578, 8.879, 5.34], [1.52, 6.485, 5.251], [8.101, 0.973, 5.753], [6.182, 9.373, 11.857], [0.691, 6.642, 10.084], [9.418, 7.178, 12.474], [0.388, 6.829, 11.684], [3.565, 8.89, 7.769], [4.25, 2.17, 5.857], [3.791, 10.277, 11.828], [8.22, 0.409, 12.215], [6.95, 5.418, 23.293], [4.976, 3.208, 15.353], [4.237, 5.655, 23.393], [4.152, 0.501, 19.247], [6.601, 3.138, 17.399], [0.101, 1.819, 18.215], [2.712, 6.172, 14.939], [4.354, 1.752, 23.432], [8.261, 0.304, 23.435], [4.693, 5.233, 17.608], [10.095, 7.437, 19.324], [1.341, 8.412, 19.013], [5.29, 0.392, 17.455], [7.019, 7.346, 22.607], [1.455, 3.611, 21.824], [5.316, 7.368, 23.826], [0.035, 3.535, 23.412], [6.039, 0.371, 19.971], [2.393, 4.221, 16.878], [1.272, 3.413, 18.376], [2.835, 1.824, 17.727], [7.27, 10.406, 16.373], [8.361, 1.3, 20.817], [10.288, 4.666, 18.372], [9.612, 9.126, 23.228], [3.543, 10.201, 21.046], [4.401, 3.222, 17.339], [7.73, 6.153, 18.341], [6.896, 2.076, 19.186], [8.078, 8.104, 24.0], [8.364, 6.228, 21.462], [9.228, 5.155, 22.987], [5.745, 2.002, 22.0], [9.778, 0.488, 19.368], [2.768, 2.162, 22.351], [4.948, 5.442, 21.578], [7.415, 1.661, 15.072], [2.383, 5.068, 22.83], [3.032, 0.044, 23.592], [8.537, 9.059, 21.518], [6.439, 3.924, 21.845], [2.182, 7.204, 20.297], [2.562, 9.797, 15.32], [7.402, 3.799, 20.13], [10.311, 6.815, 23.473], [4.227, 8.982, 23.062], [6.285, 6.605, 17.155], [4.212, 9.54, 16.339], [4.685, 3.702, 23.907], [5.545, 0.063, 23.553], [8.072, 3.342, 22.891], [8.619, 3.216, 11.737], [2.192, 3.764, 19.993], [9.177, 5.778, 19.62], [4.856, 2.49, 19.2], [9.439, 1.847, 22.769], [6.781, 5.649, 15.543], [0.26, 0.398, 23.38], [7.122, 8.452, 16.867], [6.951, 3.596, 15.478], [6.881, 0.162, 21.927], [2.969, 6.212, 16.816], [8.072, 0.766, 18.111], [2.931, 7.396, 23.288], [1.741, 0.266, 21.859], [10.419, 9.675, 17.872], [1.347, 6.873, 22.081], [5.852, 8.816, 21.659], [0.342, 1.866, 21.212], [0.072, 5.155, 21.336], [0.889, 8.842, 22.196], [5.66, 10.051, 15.046], [1.196, 0.514, 16.604], [9.041, 10.112, 15.458], [4.494, 7.594, 16.622], [1.161, 4.105, 14.585], [1.463, 7.356, 17.264], [5.62, 1.268, 13.407], [9.282, 1.218, 14.031], [1.896, 8.029, 13.674], [9.513, 7.814, 16.51], [9.933, 7.533, 13.938], [1.036, 10.211, 20.025], [3.061, 9.582, 18.162], [9.058, 3.799, 14.261], [4.82, 5.664, 13.636], [0.638, 1.773, 14.951], [8.509, 4.335, 9.353], [6.088, 4.602, 9.438]]}, "structure_after_r2SCAN": {"cell_angstrom": [10.5, 10.5, 29.0], "elements": "O O O Si O O Si Si O O O O O O Si O O Si Si O O O Si O O Si Si Si Si O O O Si Si O O O O O O O O O Si O Si O O O O O O Si Si Si O Si O Si O Si O O Si O Si Si O O O O O O O Hf Hf O O O Hf O O O Hf O Hf Hf O O O O Hf O Hf O O Hf O Hf O Hf O O Hf O Hf O O O O O O Hf O O O O Hf Hf Hf O O O O O Hf O Hf O O O Hf Hf Hf O O Hf O Hf O O O O O Eu O O Sr O Sr Eu Sr Sr O O O O Sr O O Sr", "tags": "01010100010011000111100111110000001010000111001100110011100000001111001121211112211112222111111121111222212212222111221122211112121121122122112111111111111111111", "positions_angstrom": [[1.491, 1.993, 8.623], [2.511, 3.833, 10.218], [9.067, 2.102, 5.117], [4.673, 8.923, 11.649], [9.126, 8.83, 7.274], [4.81, 4.756, 11.211], [10.117, 4.784, 7.998], [3.852, 3.66, 6.286], [1.049, 8.034, 7.341], [4.485, 8.379, 10.121], [8.272, 7.332, 5.274], [5.706, 0.946, 7.844], [7.268, 2.16, 9.565], [0.312, 10.117, 8.93], [5.2, 6.271, 6.9], [8.322, 10.027, 5.079], [3.523, 3.583, 7.846], [0.63, 1.048, 9.615], [3.411, 4.055, 11.572], [2.621, 4.774, 12.727], [8.778, 8.591, 11.573], [2.605, 4.09, 5.373], [10.39, 8.672, 8.277], [1.595, 0.822, 10.959], [8.418, 6.026, 12.115], [8.587, 2.965, 10.121], [7.654, 9.772, 11.304], [8.183, 4.535, 12.819], [1.323, 4.971, 5.748], [8.034, 4.657, 5.471], [4.728, 7.453, 5.894], [4.507, 6.543, 8.348], [7.152, 0.854, 8.595], [3.943, 8.838, 6.19], [2.204, 7.192, 9.638], [4.949, 4.838, 6.196], [0.28, 5.202, 9.52], [9.481, 3.463, 7.294], [6.614, 1.457, 5.398], [8.233, 0.871, 7.376], [0.058, 4.29, 5.008], [7.43, 10.106, 9.656], [3.584, 2.422, 12.096], [3.569, 7.759, 8.97], [1.112, 4.947, 7.376], [1.286, 8.006, 5.729], [9.819, 1.893, 10.004], [3.762, 1.608, 9.663], [4.82, 10.1, 5.764], [6.773, 6.34, 7.161], [6.647, 4.318, 13.243], [10.096, 7.656, 9.443], [9.26, 3.594, 5.677], [5.319, 1.043, 6.254], [2.826, 2.802, 9.033], [3.958, 8.008, 12.705], [3.2, 1.169, 11.125], [9.29, 6.03, 7.359], [9.034, 8.709, 5.65], [0.013, 8.662, 5.0], [8.076, 6.075, 6.278], [2.578, 8.879, 5.34], [1.52, 6.485, 5.251], [8.101, 0.973, 5.753], [6.276, 9.022, 11.784], [0.701, 6.637, 10.072], [9.453, 7.332, 12.396], [0.413, 6.898, 11.661], [3.565, 8.89, 7.769], [4.25, 2.17, 5.857], [4.047, 10.446, 11.733], [7.916, 0.573, 12.181], [6.946, 5.988, 23.115], [4.948, 3.738, 15.282], [4.234, 6.225, 23.215], [4.157, 1.006, 19.069], [6.571, 3.663, 17.303], [0.061, 2.289, 18.08], [2.588, 6.518, 14.872], [4.351, 2.323, 23.254], [8.258, 0.874, 23.257], [4.629, 5.744, 17.542], [10.072, 7.916, 19.139], [1.294, 8.941, 18.866], [5.271, 0.86, 17.282], [7.016, 7.916, 22.428], [1.452, 4.181, 21.646], [5.313, 7.938, 23.648], [0.032, 4.106, 23.234], [6.037, 0.899, 19.804], [2.37, 4.688, 16.804], [1.22, 3.878, 18.263], [2.825, 2.323, 17.653], [7.221, 10.848, 16.284], [8.344, 1.869, 20.64], [10.266, 5.16, 18.209], [9.609, 9.696, 23.05], [3.527, 10.756, 20.858], [4.348, 3.746, 17.257], [7.766, 6.663, 18.127], [6.895, 2.603, 19.06], [8.075, 8.674, 23.821], [8.361, 6.798, 21.284], [9.224, 5.725, 22.808], [5.742, 2.572, 21.821], [9.719, 0.968, 19.226], [2.765, 2.732, 22.173], [4.945, 6.012, 21.4], [7.392, 2.118, 15.031], [2.38, 5.638, 22.652], [3.029, 0.614, 23.414], [8.534, 9.629, 21.34], [6.436, 4.494, 21.666], [2.163, 7.734, 20.105], [2.628, 10.252, 15.121], [7.407, 4.358, 19.958], [10.308, 7.385, 23.294], [4.224, 9.552, 22.884], [6.215, 7.055, 17.055], [4.233, 9.962, 16.178], [4.682, 4.273, 23.729], [5.542, 0.633, 23.374], [8.069, 3.912, 22.713], [8.538, 3.342, 11.722], [2.182, 4.337, 19.818], [9.159, 6.26, 19.479], [4.855, 2.984, 19.064], [9.436, 2.417, 22.591], [6.739, 6.094, 15.452], [0.257, 0.968, 23.202], [6.967, 8.932, 16.81], [6.936, 4.057, 15.419], [6.878, 0.732, 21.749], [2.89, 6.691, 16.738], [8.034, 1.285, 17.964], [2.928, 7.966, 23.11], [1.738, 0.836, 21.681], [10.317, 10.146, 17.757], [1.344, 7.443, 21.903], [5.849, 9.387, 21.481], [0.343, 2.438, 21.048], [0.059, 5.708, 21.156], [0.886, 9.412, 22.017], [5.677, 10.469, 14.895], [1.248, 0.936, 16.529], [8.943, 10.447, 15.31], [4.425, 7.995, 16.372], [1.081, 4.535, 14.509], [1.437, 7.929, 17.078], [5.678, 1.693, 13.296], [9.226, 1.581, 13.928], [1.798, 8.417, 13.74], [9.4, 8.19, 16.529], [9.881, 7.577, 13.904], [1.013, 10.75, 19.847], [3.028, 10.092, 17.964], [9.021, 4.243, 14.168], [4.673, 5.907, 13.685], [0.594, 2.174, 14.835], [8.548, 4.365, 9.33], [6.616, 5.756, 10.069]]}, "run_times": ["melt and quench of 2 cells with the learned potential PET-MAD, 64 runs (161 atoms): 1,931 to 5,747 s each on 4 vCPUs (AMD EPYC, Intel Xeon).", "r²SCAN relaxation in VASP, 128 runs (161 atoms): 1,063 to 5,224 s each on 16 vCPUs (AMD EPYC, Intel Xeon).", "HSE06 single point in VASP, 4 runs (161 atoms): 1,303 to 2,457 s each on 16 vCPUs (AMD EPYC, Intel Xeon)."]}